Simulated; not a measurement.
{"material": "amorphous SiO₂/largely crystalline HfO₂ with an oxide layer of Y, at 3.6×10¹⁴ cations/cm²", "family": "thinner and thicker dipole layers between amorphous silica and largely crystalline hafnia", "design": {"dopant": "Y", "codopant": null, "share": 50, "cations": 4}, "added_cations_1e14_per_cm2": {"Y": 3.63}, "method": "Learned potentials made this structure. NEP89 quenched the two films, and PET-MAD relaxed them, and then, with every mass set to 25 u, melted the middle of the stack at 5000 K, held it at 3200 K for 4.5 ps, cooled it to 1400 K in 9 ps and then to 100 K, and relaxed it. r²SCAN at 500 eV (PAW, Γ point, dipole correction) then relaxed it for up to 12 steps, towards 0.12 eV/Å. Atoms tagged 0 stayed where the potentials put them, and those tagged 2 moved as one body. The undoped stacks' and crystalline oxides' values were calculated beforehand in the DFT code, with the same PAW files. A threshold shift is the vacuum step of a blank, which is the same stack with a layer of HfO₂, less this stack's. The blank's layer has as many cations as this one. What HSE06 adds to the blank is taken from a blank with eight. No cell was tested for whether bonds still join the silica to the hafnia.", "check_against_measurements": "At this dose the method failed its check. With La, Al and Y, mean shifts from the blank were 0.165 V off, where predicting no shift gives 0.166, though the three came out in the measured order. From the stack with no layer, which wasn't the check's zero, they were 0.05 V off. The measured values were interpolated or scaled from other doses, and the other elements and quantities are unchecked at this one. Measured with Y alone, in other stacks: −0.14 V for 0.1 nm of its oxide, and −0.22 V for 0.7 nm (Zheng et al., IEEE Transactions on Electron Devices, 2022).", "limits": "There is no silicon channel, gate metal or fixed charge, and the layer was put at the interface by hand. The potentials have no explicit long-range electrostatics. PET-MAD's energies favour large dipoles more than r²SCAN's do, so it probably exaggerates differences between layers. The slab's free faces can set its gap. The melt's height is fixed by an assumed volume for each oxide, which the added thickness mostly repeats.", "note": "This is one small glass. Its step scatters from glass to glass by 0.6 to 1.2 V, depending on the layer, so only the mean of many is a prediction. A state's shares are as the DFT code divides it among the atoms, and another division would give other shares.", "zero_of_the_shifts": "The blank only adds HfO₂ to HfO₂, which should shift nothing, yet its vacuum step lies 0.21 ± 0.05 V from that of the stack with no layer, for an unknown cause. So the zero of these shifts is unsure by about that much, and those from the blank were mostly more negative than the measured ones. This layer's mean shift is negative from the blank and positive from the stack with no layer, so the calculation doesn't show which way it moves a threshold.", "threshold_shift_of_all_cells_V": {"mean": -0.165, "standard_error": 0.071, "cells": 128, "mean_from_the_stack_with_no_layer": 0.048}, "r2SCAN": {"vacuum_step_hafnia_less_silica_eV": -1.523, "slab_gap_eV": 4.385, "highest_filled_state_shares": {"Si": 0.0, "O": 0.94, "Hf": 0.05, "Y": 0.01}, "lowest_empty_state_shares": {"Si": 0.0, "O": 0.39, "Hf": 0.61, "Y": 0.0}, "threshold_shift_V": -0.036, "largest_force_left_eV_per_angstrom": 0.092, "dopants": {"Y": {"effective_coordination_number": 4.81, "oxygen_bond_angstrom": 2.241, "share_of_its_oxygens_on_Si": 0.36, "share_of_its_oxygens_on_Hf": 0.73}}, "Si_O_Si_bridges": 43, "oxygens_on_one_Si": 10, "O_O_bonds": 0}, "structure_from_the_learned_potentials": {"cell_angstrom": [10.5, 10.5, 28.0], "elements": "Si O Si O Si O Si Si O O O Si O Si O O O Si O O O O Si O Si O O O O Si O O O O O O Si Si Si Si Si O O O O O Si O O O O O O O O O Si O O O Si Si O O O Si O Si O O Si Si O O Hf Hf O O Hf O Hf O O O O Hf Hf O Hf O Hf O O Hf O O O O O Hf O Hf O O O O Hf O O O O Hf O O Hf O O Hf Hf O O Hf O Hf Hf O Hf O O O Hf O O O Hf O O O O O O Hf Hf O Y Y O O O Y O O O Y", "tags": "0101000011111101111111011001100100101110100001111000001000010100110100101212211221211221122211122111212111112212111122111222121212212212221212221111111111", "positions_angstrom": [[3.743, 9.258, 7.461], [4.952, 4.338, 10.654], [0.996, 9.025, 6.619], [4.84, 1.731, 11.332], [5.669, 6.847, 7.627], [3.729, 0.395, 7.674], [1.188, 6.043, 6.3], [9.689, 3.949, 6.068], [6.517, 6.674, 15.727], [4.249, 8.129, 18.906], [9.127, 4.391, 12.673], [8.718, 1.336, 9.498], [1.274, 7.34, 10.035], [1.611, 4.064, 11.072], [6.398, 7.084, 9.052], [8.132, 4.443, 15.36], [0.121, 8.281, 15.335], [7.955, 6.025, 15.43], [0.381, 4.459, 10.046], [8.82, 0.122, 10.527], [5.5, 5.559, 13.005], [1.171, 3.444, 12.535], [3.985, 4.706, 6.421], [7.529, 9.841, 12.78], [1.331, 4.232, 13.992], [5.349, 4.508, 5.495], [6.988, 3.467, 7.329], [8.788, 2.716, 10.399], [4.678, 0.589, 14.524], [10.188, 5.199, 8.734], [9.614, 4.097, 7.696], [10.031, 9.391, 12.473], [8.946, 6.193, 9.018], [3.477, 3.138, 6.66], [2.203, 5.511, 11.576], [4.702, 2.614, 8.741], [6.048, 4.838, 11.718], [9.65, 5.863, 13.122], [4.324, 2.86, 10.312], [4.295, 1.884, 7.357], [8.43, 3.142, 11.918], [2.595, 9.152, 6.311], [4.532, 5.652, 7.671], [8.241, 4.316, 5.363], [0.747, 9.041, 8.23], [2.687, 3.11, 10.368], [1.248, 6.805, 11.537], [8.171, 8.143, 10.749], [10.139, 6.606, 11.789], [8.18, 1.117, 6.325], [0.695, 7.567, 5.952], [9.844, 1.242, 8.334], [0.072, 10.287, 6.131], [0.232, 5.026, 5.482], [1.527, 9.828, 10.711], [2.716, 5.594, 5.896], [6.854, 4.629, 6.178], [5.634, 1.477, 6.544], [7.288, 1.22, 8.736], [6.825, 3.406, 12.132], [9.772, 1.103, 6.683], [8.587, 9.458, 11.612], [5.046, 8.304, 7.124], [3.22, 8.6, 8.854], [7.271, 5.665, 11.013], [7.73, 6.794, 9.944], [6.85, 6.189, 6.687], [1.722, 8.768, 9.474], [0.929, 5.877, 7.911], [10.278, 2.436, 5.884], [1.194, 9.472, 12.285], [7.044, 1.832, 7.239], [9.428, 7.979, 18.954], [3.028, 2.849, 20.624], [8.902, 2.563, 14.87], [1.78, 6.341, 22.211], [5.883, 4.596, 22.634], [1.923, 10.352, 13.391], [2.955, 9.978, 18.462], [0.633, 4.592, 22.637], [1.78, 2.843, 22.211], [4.229, 1.041, 19.071], [8.278, 2.843, 20.625], [6.873, 0.952, 18.074], [9.29, 2.693, 16.989], [9.692, 8.091, 21.106], [7.03, 2.844, 22.211], [1.22, 6.005, 17.389], [3.172, 2.696, 18.439], [0.635, 8.092, 22.631], [4.442, 8.095, 21.106], [5.557, 9.845, 20.821], [3.718, 4.594, 18.947], [3.103, 9.936, 14.964], [0.534, 5.682, 13.93], [0.635, 1.094, 22.634], [8.277, 6.346, 20.624], [9.41, 0.99, 18.973], [1.903, 10.448, 16.532], [5.465, 8.132, 16.938], [3.076, 4.597, 22.583], [7.96, 6.302, 18.622], [0.306, 6.34, 20.821], [1.365, 3.114, 17.531], [6.878, 8.028, 18.417], [4.021, 8.208, 14.927], [8.07, 9.833, 18.424], [9.625, 9.762, 17.164], [0.308, 2.844, 20.82], [3.026, 9.843, 20.623], [0.313, 3.535, 15.08], [9.692, 4.592, 21.108], [4.47, 2.444, 16.921], [9.487, 4.693, 18.852], [5.68, 0.982, 16.384], [2.791, 4.513, 14.517], [8.327, 1.097, 22.582], [1.779, 9.842, 22.208], [0.155, 7.875, 17.214], [1.692, 1.02, 18.771], [9.933, 0.917, 15.274], [9.693, 1.094, 21.107], [5.884, 1.094, 22.636], [7.028, 6.344, 22.21], [0.224, 1.099, 17.332], [3.077, 8.094, 22.581], [3.0, 6.467, 18.452], [3.076, 1.095, 22.576], [4.2, 6.488, 16.906], [8.324, 4.595, 22.579], [4.442, 4.595, 21.107], [6.783, 4.824, 18.419], [8.328, 8.094, 22.583], [8.276, 9.845, 20.625], [0.006, 4.419, 17.068], [5.556, 2.844, 20.822], [3.027, 6.344, 20.624], [5.885, 8.096, 22.634], [6.996, 9.521, 16.292], [0.304, 9.843, 20.821], [8.992, 6.402, 16.728], [4.444, 1.094, 21.105], [7.03, 9.844, 22.212], [5.556, 6.346, 20.82], [4.294, 6.036, 14.681], [8.967, 9.541, 14.853], [4.388, 9.894, 16.921], [8.624, 1.905, 12.929], [1.785, 8.284, 18.307], [6.164, 1.19, 12.961], [7.032, 1.765, 15.082], [8.565, 6.676, 14.03], [1.79, 7.958, 12.522], [7.738, 2.917, 18.542]]}, "structure_after_r2SCAN": {"cell_angstrom": [10.5, 10.5, 28.0], "elements": "Si O Si O Si O Si Si O O O Si O Si O O O Si O O O O Si O Si O O O O Si O O O O O O Si Si Si Si Si O O O O O Si O O O O O O O O O Si O O O Si Si O O O Si O Si O O Si Si O O Hf Hf O O Hf O Hf O O O O Hf Hf O Hf O Hf O O Hf O O O O O Hf O Hf O O O O Hf O O O O Hf O O Hf O O Hf Hf O O Hf O Hf Hf O Hf O O O Hf O O O Hf O O O O O O Hf Hf O Y Y O O O Y O O O Y", "tags": "0101000011111101111111011001100100101110100001111000001000010100110100101212211221211221122211122111212111112212111122111222121212212212221212221111111111", "positions_angstrom": [[3.743, 9.258, 7.461], [4.874, 4.257, 10.682], [0.996, 9.025, 6.619], [4.744, 1.624, 11.297], [5.669, 6.847, 7.627], [3.729, 0.395, 7.674], [1.188, 6.043, 6.3], [9.689, 3.949, 6.068], [6.442, 6.201, 15.699], [4.158, 7.598, 18.789], [9.108, 4.279, 12.503], [8.718, 1.263, 9.486], [1.298, 7.279, 10.045], [1.563, 3.964, 11.026], [6.398, 7.084, 9.052], [8.008, 4.0, 15.127], [0.062, 7.823, 15.234], [7.864, 5.572, 15.317], [0.362, 4.442, 10.022], [8.792, 0.006, 10.47], [5.557, 5.319, 13.032], [1.075, 3.23, 12.408], [3.985, 4.706, 6.421], [7.498, 9.68, 12.738], [1.225, 3.868, 13.923], [5.349, 4.508, 5.495], [6.988, 3.467, 7.329], [8.839, 2.621, 10.368], [4.632, 0.109, 14.417], [10.188, 5.199, 8.734], [9.614, 4.097, 7.696], [10.008, 9.26, 12.429], [8.946, 6.193, 9.018], [3.477, 3.138, 6.66], [2.172, 5.385, 11.61], [4.702, 2.614, 8.741], [6.052, 4.68, 11.682], [9.657, 5.661, 13.107], [4.266, 2.787, 10.301], [4.295, 1.884, 7.357], [8.411, 2.995, 11.87], [2.595, 9.152, 6.311], [4.532, 5.652, 7.671], [8.241, 4.316, 5.363], [0.747, 9.041, 8.23], [2.636, 3.035, 10.293], [1.261, 6.712, 11.54], [8.168, 8.027, 10.764], [10.172, 6.525, 11.86], [8.18, 1.117, 6.325], [0.695, 7.567, 5.952], [9.844, 1.242, 8.334], [0.072, 10.287, 6.131], [0.232, 5.026, 5.482], [1.514, 9.764, 10.712], [2.716, 5.594, 5.896], [6.854, 4.629, 6.178], [5.634, 1.477, 6.544], [7.288, 1.22, 8.736], [6.803, 3.227, 12.018], [9.772, 1.103, 6.683], [8.576, 9.36, 11.575], [5.046, 8.304, 7.124], [3.22, 8.6, 8.854], [7.214, 5.558, 10.951], [7.704, 6.716, 9.94], [6.85, 6.189, 6.687], [1.717, 8.718, 9.472], [0.929, 5.877, 7.911], [10.278, 2.436, 5.884], [1.163, 9.38, 12.271], [7.044, 1.832, 7.239], [9.342, 7.441, 18.836], [2.914, 2.298, 20.506], [8.805, 2.092, 14.818], [1.665, 5.789, 22.092], [5.768, 4.044, 22.516], [1.859, 10.238, 13.405], [2.847, 9.453, 18.349], [0.519, 4.04, 22.518], [1.666, 2.292, 22.092], [4.123, 0.496, 18.953], [8.164, 2.291, 20.506], [6.774, 0.426, 17.986], [9.192, 2.22, 16.9], [9.577, 7.54, 20.988], [6.916, 2.292, 22.093], [1.146, 5.474, 17.298], [3.075, 2.158, 18.318], [0.521, 7.54, 22.512], [4.328, 7.544, 20.988], [5.443, 9.293, 20.702], [3.614, 4.051, 18.825], [3.032, 9.483, 14.875], [0.488, 5.35, 13.961], [0.521, 0.542, 22.515], [8.162, 5.795, 20.506], [9.302, 0.461, 18.855], [1.814, 9.945, 16.448], [5.366, 7.621, 16.868], [2.962, 4.045, 22.464], [7.87, 5.772, 18.501], [0.191, 5.788, 20.702], [1.273, 2.563, 17.399], [6.788, 7.504, 18.329], [3.899, 7.736, 14.82], [7.966, 9.305, 18.319], [9.517, 9.231, 17.058], [0.193, 2.292, 20.702], [2.912, 9.291, 20.504], [0.199, 3.12, 14.966], [9.578, 4.04, 20.989], [4.378, 1.914, 16.817], [9.391, 4.167, 18.76], [5.598, 0.459, 16.283], [2.712, 4.035, 14.429], [8.213, 0.545, 22.464], [1.664, 9.29, 22.089], [0.075, 7.358, 17.098], [1.577, 0.484, 18.688], [9.83, 0.435, 15.191], [9.578, 0.542, 20.988], [5.77, 0.542, 22.518], [6.914, 5.793, 22.091], [0.128, 0.582, 17.238], [2.963, 7.542, 22.463], [2.907, 5.932, 18.338], [2.962, 0.544, 22.457], [4.091, 5.983, 16.79], [8.21, 4.043, 22.461], [4.328, 4.043, 20.989], [6.688, 4.303, 18.278], [8.213, 7.543, 22.464], [8.162, 9.294, 20.507], [-0.066, 3.906, 16.99], [5.442, 2.292, 20.704], [2.913, 5.792, 20.506], [5.771, 7.545, 22.515], [6.898, 9.023, 16.212], [0.189, 9.291, 20.702], [8.932, 5.86, 16.615], [4.33, 0.542, 20.986], [6.916, 9.292, 22.093], [5.442, 5.794, 20.701], [4.177, 5.592, 14.592], [8.858, 9.053, 14.782], [4.286, 9.386, 16.799], [8.585, 1.725, 12.838], [1.7, 7.754, 18.19], [6.046, 0.939, 12.889], [6.939, 1.321, 15.011], [8.499, 6.387, 14.013], [1.803, 7.876, 12.518], [7.627, 2.394, 18.437]]}, "run_times": ["melt and quench of 2 cells with the learned potential PET-MAD, 64 runs (154 atoms): 2,004 to 4,438 s each on 4 vCPUs (AMD EPYC, Intel Xeon).", "r²SCAN relaxation, 128 runs (154 atoms): 98 to 738 s each on 16 vCPUs (AMD EPYC, Intel Xeon).", "HSE06 single point, 4 runs (154 atoms): 364 to 607 s each on 16 vCPUs (AMD EPYC)."]}